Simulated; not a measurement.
{"formula": "Cr3C", "space_group": "Pnma", "property": "dilute substitutional solute", "of": {"solute": "Ag"}, "method": {"name": "r²SCAN supercell, relaxed in a fixed cell and corrected for its strain", "program": "dft", "known_error": "In pure non-magnetic metals, plain r²SCAN missed 22 measured heats of solution by 0.13 eV on average and up to 0.5, 32 changes of volume by 0.6 Å³ and up to 3.8, with transition metals' the worst, and 18 bindings with a vacancy by 0.07 eV and up to 0.2, and all three heats at saturation were 0.3 to 0.7 eV too high; no compound was checked; no magnet was checked in this functional."}, "notes": ["One atom of Ag took the place of one of Cr or C in a ferrimagnetic supercell of 96 atoms that repeats every 9.5 Å, and the atoms were relaxed in the fixed cell. Each of three unlike sites was calculated.", "An element's sites are numbered in the order in which the structure lists them.", "The remaining notes are on the crystal's structure and ground state.", "r²SCAN puts the magnetic metals Cr, Fe and Co too low in energy beside many of their compounds, so one that has been made can seem unstable, most of all where that element is among its competing phases.", "r²SCAN can give a metal moments that are too large, or that the real one lacks, and can choose the wrong order."], "caution": "Some of these results are doubtful; see the notes after them.", "values": {"replaces": "Cr", "site": ["Cr", "4c", 0.0272, 0.25, 0.1538], "heat_of_solution_from_its_element_eV": 2.78, "chemical_potential_of_the_replaced_atom_for_that_heat_from_its_element_eV": 0.0, "heat_of_solution_at_saturation_eV": 2.78, "change_of_volume_Å3_per_solute_atom": 6.6}, "structure": {"cell": {"a": 5.195, "b": 6.581, "c": 4.56}, "sites": [["Cr", "4c", 0.0272, 0.25, 0.1538], ["Cr", "8d", 0.1764, 0.0571, 0.6594], ["C", "4c", 0.3744, 0.25, 0.9326]], "relaxed_in": "r²SCAN", "starting_structure": "a calculated one from the Materials Project"}, "ground_state": {"method": "r²SCAN", "program": "dft", "energy_above_hull_meV_per_atom": 113, "magnetic_order": "ferrimagnetic"}, "notes_on_the_results": {"notes": ["Its heat of solution on Cr1 is 2.78 eV, counted from fcc Ag (space group Fm-3m). By these energies the host lies above a mixture of other phases, and so can't grow in equilibrium. The conditions that those would set stand in for its growth, with a chemical potential, counted from the element at 0 K, of 0.00 eV for Cr. The heat would be 2.83 eV on Cr2 and 6.62 eV on C. None of the compounds of Ag that were calculated would form first in that growth, so the heat at saturation is the same. The higher the heat at saturation, the less dissolves. The host lies 113 meV per atom above its competing phases of other formulas, and is taken as level with them for the chemical potentials, which is a convention: setting them by the host and some of those phases could move a heat by many times that much.", "With the Ag on Cr1, relaxing moves the nearest atoms: 2 C by 0.24 Å outwards on average; 2 Cr by 0.12 Å outwards. The Ag ends 0.02 Å off the site, and as nearest neighbours has 2 C at 2.27 to 2.34 Å and 6 Cr at 2.56 to 2.68 Å. By the cell's stress and the host's bulk modulus, each atom of Ag would swell the crystal by 6.6 Å³, or 67% of a mean atom's volume. For the fixed cell's strain, 0.02 eV has been taken off its energy there. For a large misfit, larger cells changed the heats by up to 0.2 eV in our three tests, and may change them by more. The Ag has next to no moment.", "On Cr2 the Ag would change the volume by +10.3 Å³, and has 3 C at 2.19 to 2.55 Å and 6 Cr at 2.53 to 2.60 Å.", "With the Ag on C, a check fails. It changes the moments of atoms over 5.1 Å away by up to 0.6 μB, so the supercell has left the crystal's magnetic state. That bears only on a much dearer site's figure.", "No site between the atoms was calculated. Each cell was relaxed again after the Ag had been pushed 0.3 Å off its place, so that no symmetry could hold it. That gained no more than 0.02 eV. A lower form may still have been missed. Zero-point motion and the entropy of vibrations are left out."]}, "run_times": {"this_property": ["Choice of a supercell: 2 s on 16 vCPUs (AMD EPYC).", "r²SCAN single point (16 atoms, 1,050 k-points, spin-polarised): 3.1 min on 16 vCPUs (AMD EPYC).", "r²SCAN single point, 10 runs (spin-polarised): from 2.1 min (96 atoms, 18 k-points) to 22 min (96 atoms, 175 k-points) on 16 vCPUs (AMD EPYC), summing to 61 min.", "r²SCAN single point (96 atoms, 175 k-points, spin-polarised): 25 min on 32 vCPUs (Intel Xeon).", "r²SCAN relaxation in a fixed cell, 9 runs (96 atoms, 18 k-points, spin-polarised): from 3.9 min (5 steps) to 8.3 min (7 steps) on 16 vCPUs (AMD EPYC), summing to 53 min.", "Together these used 45 vCPU-hours.", "Its runs, timed or not, include those on the perfect crystal, but not any shared ones behind its elements' energies and its competing phases."]}}